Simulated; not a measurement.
{"material": "amorphous SiO₂/largely crystalline HfO₂ with an oxide layer of 50% Gd and 50% Y", "family": "dipole layers between amorphous silica and largely crystalline hafnia", "design": {"dopant": "Y", "codopant": "Gd", "share": 50}, "added_cations_1e14_per_cm2": {"Gd": 3.63, "Y": 3.63}, "method": "Learned potentials made this structure. NEP89 quenched the two films, and PET-MAD relaxed them, and then, with every mass set to 25 u, melted the middle of the stack at 5000 K, held it at 3200 K for 4.5 ps, cooled it to 1400 K in 9 ps and then to 100 K, and relaxed it. r²SCAN in VASP at 420 eV (PAW, Γ point, dipole correction) then relaxed it for up to 12 steps, towards 0.12 eV/Å. Atoms tagged 0 stayed where the potentials put them, and those tagged 2 moved as one body. A threshold shift is the vacuum step of a blank, which is the same stack with a layer of HfO₂, less this stack's. The learned potential is poor for open 4f shells, so it melted Y in place of Gd, and only the DFT relaxation tells the two apart. There Gd is trivalent, with its 4f electrons held in the core, so their levels are left out of the gap. Our DFT code has no PAW file of Eu, Gd or Yb with 4f in the core, so VASP calculated these cells. The undoped ones are our DFT code's.", "check_against_measurements": "This method missed its check: for six elements, differences between mean shifts were 0.32 V off, where 0.25 was allowed and predicting no change gives 0.44. That supports a large change's direction, and not its size. The other quantities are unchecked. Measured with Gd alone, in other stacks: about −0.35 V from a cap of unknown dose, though +0.11 V without the gate's silicon overlayer (Caraveo-Frescas et al., Applied Physics Letters, 2012). Measured with Y alone, in other stacks: −0.14 V for 0.1 nm of its oxide, and −0.22 V for 0.7 nm (Zheng et al., IEEE Transactions on Electron Devices, 2022).", "limits": "There is no silicon channel, gate metal or fixed charge, and the layer was put at the interface by hand. The potentials have no explicit long-range electrostatics. PET-MAD's energies favour large dipoles more than r²SCAN's do, so it probably exaggerates differences between layers. The slab's free faces can set its gap. The melt's height is fixed by an assumed volume for each oxide, which the added thickness mostly repeats.", "note": "This is one small glass. Its step scatters from glass to glass by 0.6 to 1.2 V, depending on the layer, so only the mean of many is a prediction. A state's shares are of its weight inside VASP's PAW spheres, and another division would give other shares.", "zero_of_the_shifts": "The blank only adds HfO₂ to HfO₂, which should shift nothing, yet its vacuum step lies 0.26 ± 0.05 V from that of the stack with no layer, for an unknown cause. So the zero of these shifts is unsure by about that much, and those from the blank were mostly more negative than the measured ones.", "threshold_shift_of_all_cells_V": {"mean": -0.5, "standard_error": 0.072, "cells": 128, "mean_from_the_stack_with_no_layer": -0.236}, "r2SCAN": {"vacuum_step_hafnia_less_silica_eV": -1.861, "slab_gap_eV": 3.599, "highest_filled_state_shares": {"Si": 0.0, "O": 0.9, "Hf": 0.02, "Y": 0.02, "Gd": 0.06}, "lowest_empty_state_shares": {"Si": 0.0, "O": 0.13, "Hf": 0.87, "Y": 0.0, "Gd": 0.0}, "threshold_shift_V": 0.318, "largest_force_left_eV_per_angstrom": 0.184, "dopants": {"Gd": {"effective_coordination_number": 4.96, "oxygen_bond_angstrom": 2.302, "share_of_its_oxygens_on_Si": 0.45, "share_of_its_oxygens_on_Hf": 0.6}, "Y": {"effective_coordination_number": 5.69, "oxygen_bond_angstrom": 2.302, "share_of_its_oxygens_on_Si": 0.13, "share_of_its_oxygens_on_Hf": 0.83}}, "Si_O_Si_bridges": 45, "oxygens_on_one_Si": 7, "O_O_bonds": 0}, "structure_from_the_learned_potentials": {"cell_angstrom": [10.5, 10.5, 29.0], "elements": "Si O Si Si Si O O O O Si O O Si O O O O O Si O O Si O O Si Si O Si O Si O O O O Si O O Si O Si O O O Si Si O Si Si Si O Si O O O Si O O O O O O O O Si O O O O O Si O O Hf O Hf O O O O O O Hf O O O Hf Hf O Hf O O Hf Hf Hf O O Hf O Hf O O Hf Hf Hf O Hf O O O Hf O O Hf Hf Hf O O O O O O Hf O O Hf O O O O O O O O O O Hf O O Hf Hf O O O O O O O O Y O O Gd O Y Gd Y Gd O Gd O Y O O O", "tags": "00001001110001000001110011011001110110111000011011000011100110111100100022121212221221212222211121112112212222112212212112211122222111111211111111111111111111111111", "positions_angstrom": [[8.664, 9.329, 6.201], [10.185, 8.838, 6.14], [7.684, 6.596, 6.054], [7.259, 2.282, 8.48], [7.946, 8.568, 11.629], [2.057, 10.131, 6.122], [5.978, 1.662, 7.687], [2.638, 5.286, 11.043], [4.282, 6.542, 12.42], [2.706, 2.262, 9.233], [9.453, 3.037, 5.208], [3.985, 9.291, 7.598], [4.941, 5.082, 6.228], [10.18, 10.212, 9.807], [10.035, 4.465, 7.457], [1.264, 8.725, 8.186], [8.048, 9.364, 7.722], [1.68, 3.224, 8.254], [7.469, 8.053, 8.521], [4.07, 10.41, 12.487], [3.673, 7.359, 9.694], [4.484, 0.799, 13.802], [6.226, 5.941, 5.711], [8.746, 0.332, 5.591], [5.186, 4.316, 9.117], [3.951, 6.301, 10.877], [8.416, 2.32, 7.365], [9.032, 0.607, 10.517], [3.91, 3.406, 9.193], [5.539, 1.998, 6.141], [4.389, 0.881, 5.87], [0.402, 5.999, 12.347], [0.744, 7.985, 10.758], [7.911, 1.353, 9.64], [3.386, 0.126, 6.912], [1.359, 1.922, 10.217], [0.352, 4.942, 9.886], [2.026, 5.938, 6.075], [8.156, 10.232, 11.609], [3.738, 0.028, 10.901], [6.679, 3.647, 9.126], [6.88, 1.986, 5.218], [7.811, 8.13, 5.453], [4.512, 8.522, 8.899], [0.859, 4.606, 8.371], [9.66, 1.729, 11.562], [0.826, 1.978, 11.716], [1.22, 8.806, 6.565], [1.053, 4.954, 11.325], [5.15, 5.246, 10.47], [9.922, 4.499, 5.828], [8.8, 5.603, 5.432], [1.813, 5.718, 7.676], [5.887, 7.891, 8.38], [0.303, 7.625, 12.288], [1.104, 3.55, 12.158], [6.702, 8.129, 12.463], [4.932, 5.23, 7.831], [3.539, 5.602, 5.609], [2.318, 9.876, 10.403], [3.883, 2.321, 13.912], [0.9, 5.006, 5.312], [4.827, 9.64, 10.056], [1.014, 9.223, 9.731], [7.957, 8.101, 10.059], [9.272, 8.073, 12.423], [4.967, 3.49, 5.917], [1.839, 7.519, 5.822], [1.153, 8.111, 13.597], [8.409, 1.913, 5.794], [7.998, 6.759, 7.669], [3.024, 1.074, 8.155], [6.1, 5.222, 22.266], [7.211, 3.472, 21.976], [1.703, 1.595, 18.002], [9.933, 10.47, 21.778], [10.483, 5.777, 15.542], [7.542, 1.723, 23.79], [7.926, 10.098, 18.971], [4.733, 1.719, 23.742], [9.932, 3.465, 21.774], [3.435, 10.469, 23.365], [8.913, 8.469, 15.942], [1.963, 10.468, 21.973], [7.213, 10.474, 21.977], [8.889, 6.638, 16.527], [0.848, 1.719, 22.255], [5.868, 5.2, 19.824], [0.85, 8.719, 22.258], [2.291, 8.72, 23.788], [2.29, 1.722, 23.781], [8.688, 3.469, 23.363], [0.85, 5.218, 22.256], [9.871, 3.46, 19.718], [9.711, 0.691, 14.914], [7.814, 1.968, 16.195], [6.1, 8.723, 22.264], [8.248, 7.197, 18.383], [9.586, 6.7, 19.663], [0.623, 5.157, 20.165], [4.684, 10.472, 21.782], [4.217, 9.283, 16.495], [1.696, 6.547, 15.107], [8.687, 10.472, 23.365], [7.544, 5.22, 23.792], [7.014, 3.936, 15.602], [9.985, 1.72, 23.735], [4.734, 5.221, 23.741], [1.962, 6.969, 21.974], [6.097, 1.722, 22.266], [2.782, 10.454, 18.015], [5.356, 4.51, 14.454], [3.436, 6.968, 23.366], [3.433, 3.469, 23.365], [9.692, 0.148, 19.662], [9.93, 6.968, 21.774], [4.734, 8.719, 23.738], [4.195, 8.208, 18.249], [2.291, 5.219, 23.787], [7.44, 5.959, 15.335], [6.022, 1.836, 19.848], [8.69, 6.97, 23.366], [7.544, 8.726, 23.792], [0.647, 1.678, 20.04], [1.897, 4.986, 18.461], [5.652, 3.632, 17.186], [4.682, 6.97, 21.782], [9.986, 5.218, 23.731], [4.682, 3.47, 21.783], [1.963, 3.471, 21.97], [9.986, 8.715, 23.734], [5.841, 10.306, 17.286], [0.222, 8.79, 19.942], [2.929, 3.238, 18.16], [1.554, 1.933, 16.046], [4.846, 6.924, 19.674], [3.629, 0.062, 15.012], [7.212, 6.973, 21.982], [5.99, 10.433, 19.243], [6.859, 3.634, 18.844], [10.38, 0.377, 17.809], [5.904, 8.629, 20.192], [2.136, 8.394, 16.168], [0.385, 6.626, 18.101], [4.982, 7.962, 15.393], [0.374, 3.513, 17.966], [2.951, 6.377, 19.462], [6.088, 0.868, 13.964], [1.91, 8.333, 18.383], [8.218, 4.351, 17.242], [1.292, 0.974, 12.856], [8.147, 1.366, 13.569], [3.712, 1.593, 10.591], [3.635, 3.667, 15.964], [8.266, 10.376, 16.684], [9.88, 2.89, 15.938], [1.277, 10.379, 14.68], [8.509, 4.912, 19.793], [3.86, 4.134, 12.78], [8.499, 2.162, 19.304], [5.917, 6.824, 13.95], [2.613, 4.97, 14.269], [8.472, 3.401, 14.232], [2.633, 5.581, 16.725]]}, "structure_after_r2SCAN": {"cell_angstrom": [10.5, 10.5, 29.0], "elements": "Si O Si Si Si O O O O Si O O Si O O O O O Si O O Si O O Si Si O Si O Si O O O O Si O O Si O Si O O O Si Si O Si Si Si O Si O O O Si O O O O O O O O Si O O O O O Si O O Hf O Hf O O O O O O Hf O O O Hf Hf O Hf O O Hf Hf Hf O O Hf O Hf O O Hf Hf Hf O Hf O O O Hf O O Hf Hf Hf O O O O O O Hf O O Hf O O O O O O O O O O Hf O O Hf Hf O O O O O O O O Y O O Gd O Y Gd Y Gd O Gd O Y O O O", "tags": "00001001110001000001110011011001110110111000011011000011100110111100100022121212221221212222211121112112212222112212212112211122222111111211111111111111111111111111", "positions_angstrom": [[8.664, 9.329, 6.201], [10.185, 8.838, 6.14], [7.684, 6.596, 6.054], [7.259, 2.282, 8.48], [7.899, 8.524, 11.588], [2.057, 10.131, 6.122], [5.978, 1.662, 7.687], [2.563, 5.241, 10.916], [4.073, 6.594, 12.365], [2.684, 2.251, 9.222], [9.453, 3.037, 5.208], [3.985, 9.291, 7.598], [4.941, 5.082, 6.228], [10.147, 10.17, 9.777], [10.035, 4.465, 7.457], [1.264, 8.725, 8.186], [8.048, 9.364, 7.722], [1.68, 3.224, 8.254], [7.469, 8.053, 8.521], [4.004, 10.281, 12.454], [3.638, 7.356, 9.637], [4.403, 0.612, 13.793], [6.226, 5.941, 5.711], [8.746, 0.332, 5.591], [5.174, 4.317, 9.121], [3.844, 6.298, 10.83], [8.416, 2.32, 7.365], [9.003, 0.564, 10.477], [3.93, 3.362, 9.226], [5.539, 1.998, 6.141], [4.389, 0.881, 5.87], [0.384, 5.928, 12.332], [0.682, 7.919, 10.691], [7.872, 1.327, 9.632], [3.386, 0.126, 6.912], [1.319, 1.863, 10.145], [0.273, 4.904, 9.865], [2.026, 5.938, 6.075], [8.129, 10.178, 11.558], [3.68, -0.007, 10.893], [6.672, 3.646, 9.14], [6.88, 1.986, 5.218], [7.811, 8.13, 5.453], [4.512, 8.522, 8.899], [0.859, 4.606, 8.371], [9.631, 1.695, 11.498], [0.792, 1.9, 11.649], [1.22, 8.806, 6.565], [1.009, 4.886, 11.284], [5.081, 5.244, 10.481], [9.922, 4.499, 5.828], [8.8, 5.603, 5.432], [1.813, 5.718, 7.676], [5.887, 7.891, 8.38], [0.23, 7.553, 12.204], [1.092, 3.47, 12.089], [6.606, 8.102, 12.346], [4.932, 5.23, 7.831], [3.539, 5.602, 5.609], [2.274, 9.837, 10.395], [3.916, 2.175, 13.853], [0.9, 5.006, 5.312], [4.8, 9.66, 10.036], [0.979, 9.189, 9.714], [7.984, 8.057, 10.033], [9.201, 7.981, 12.385], [4.967, 3.49, 5.917], [1.839, 7.519, 5.822], [1.098, 8.055, 13.477], [8.409, 1.913, 5.794], [7.998, 6.759, 7.669], [3.024, 1.074, 8.155], [5.781, 5.061, 21.984], [6.892, 3.311, 21.693], [1.502, 1.473, 17.763], [9.614, 10.309, 21.496], [10.391, 5.621, 15.276], [7.223, 1.562, 23.507], [7.757, 10.006, 18.775], [4.414, 1.559, 23.459], [9.613, 3.304, 21.492], [3.116, 10.308, 23.082], [8.973, 8.433, 15.755], [1.644, 10.308, 21.69], [6.894, 10.313, 21.694], [8.841, 6.584, 16.276], [0.529, 1.558, 21.973], [5.621, 5.068, 19.617], [0.531, 8.558, 21.975], [1.972, 8.559, 23.505], [1.972, 1.561, 23.499], [8.368, 3.308, 23.08], [0.531, 5.057, 21.974], [9.602, 3.294, 19.436], [9.547, 0.671, 14.705], [7.641, 1.949, 15.849], [5.782, 8.563, 21.982], [8.056, 7.101, 18.094], [9.325, 6.521, 19.388], [0.343, 4.98, 19.888], [4.365, 10.311, 21.499], [4.048, 9.133, 16.351], [1.612, 6.367, 14.836], [8.368, 10.311, 23.082], [7.225, 5.06, 23.51], [6.925, 3.951, 15.362], [9.666, 1.559, 23.452], [4.415, 5.06, 23.458], [1.643, 6.808, 21.692], [5.778, 1.562, 21.983], [2.479, 10.272, 17.75], [5.329, 4.439, 14.139], [3.117, 6.808, 23.084], [3.114, 3.308, 23.082], [9.572, -0.11, 19.367], [9.611, 6.807, 21.492], [4.415, 8.558, 23.455], [3.932, 8.035, 18.05], [1.972, 5.058, 23.504], [7.361, 5.954, 15.106], [5.783, 1.703, 19.696], [8.371, 6.809, 23.083], [7.225, 8.565, 23.509], [0.342, 1.528, 19.797], [1.67, 4.81, 18.218], [5.519, 3.612, 16.927], [4.364, 6.809, 21.499], [9.666, 5.057, 23.449], [4.364, 3.309, 21.5], [1.644, 3.31, 21.687], [9.667, 8.554, 23.451], [5.607, 10.218, 17.185], [0.007, 8.597, 19.685], [2.737, 3.094, 17.97], [1.427, 1.864, 15.838], [4.584, 6.764, 19.436], [3.441, -0.06, 14.941], [6.893, 6.812, 21.699], [5.838, 10.315, 19.111], [6.663, 3.552, 18.596], [10.18, 0.285, 17.533], [5.651, 8.466, 19.934], [2.039, 8.165, 15.942], [0.125, 6.44, 17.833], [4.965, 7.877, 15.306], [0.19, 3.338, 17.741], [2.701, 6.185, 19.228], [5.998, 0.538, 14.022], [1.694, 8.123, 18.103], [8.14, 4.303, 16.972], [1.267, 0.874, 12.759], [7.95, 1.352, 13.434], [3.645, 1.587, 10.661], [3.499, 3.521, 15.762], [8.019, 10.314, 16.418], [9.758, 2.88, 15.676], [1.082, 10.227, 14.59], [8.244, 4.77, 19.539], [3.846, 3.897, 12.537], [8.177, 2.141, 18.857], [5.785, 6.766, 13.768], [2.59, 4.803, 14.063], [8.351, 3.434, 13.979], [2.426, 5.419, 16.512]]}, "run_times": ["melt and quench of 2 cells with the learned potential PET-MAD, 64 runs (164 atoms): 1,919 to 4,267 s each on 4 vCPUs (AMD EPYC, Intel Xeon).", "r²SCAN relaxation in VASP, 128 runs (164 atoms): 941 to 3,904 s each on 16 vCPUs (AMD EPYC, Intel Xeon).", "HSE06 single point in VASP, 4 runs (164 atoms): 1,253 to 2,311 s each on 16 vCPUs (AMD EPYC, Intel Xeon)."]}